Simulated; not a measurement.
{"material": "W(110) on HfO₂(210) (polar orthorhombic hafnia structure)", "family": "metal films on oxides and halides", "design": {"metal": "W(110)", "substrate": "o-HfO2(210)"}, "interface": "W(110) on HfO₂(210) (polar orthorhombic hafnia structure)", "metal_structure": "bcc", "model": "A clean film on a clean face, at 0 K. It is strained to a common cell with at least six of its atoms to a layer, and never to a smaller one or a multiple of that, even where the two lattices match, so it usually meets the face at many different sites. The work of adhesion is the work to part them, or twice the metal's surface energy if that is less. The contact angle follows from it by the Young–Dupré equation.", "method": "r²SCAN+rVV10 with PAW at 450 eV, in the DFT code. The learned potential PET-MAD searched for the face's reconstruction and the film's placing, and DFT relaxed the lowest that it found, with the ceramic's lower half held and the film's outer layers rigid. There is no dipole correction. Each material's crystal and surface energy, and an insulator's band edges, were calculated once beforehand, and aren't among this design's timed runs.", "check_against_measurements": {"summary": "The work of adhesion was compared with published wetting, mostly read at second hand (Harding 1970, Ogino 1973, Li 1992, Gladkikh 2015, and others). Nearly all is of liquid drops, whose works were divided by 0.78, the median ratio of the liquids' measured tensions to the calculated surface energies. On 46 pairs, changes were 0.73 J/m² off, against 0.84 for predicting none, but changes of substrate alone were no better than predicting none, and Fe, Co and Ni on silica came out about 1 J/m² too low. So the least change is supported only for a change of metal. A single contact angle, fitted to all pairs, does better, at 0.60. Pairs that reacted in the laboratory were left out, though some are allowed here, such as Ti on MgO. The angle was not scored, and the height and the barrier are unchecked. Three pairs that were found later, on Y₂O₃ and BaTiO₃, were missed by 0.4 to 0.6 J/m², and leave those figures nearly as they are. Only 16 of the listed crystals were compared, so the rest are unchecked, as are films of Sb, Bi and compounds.", "properties": {"work of adhesion": {"bar": "missed, with an error in a change of 0.73 J/m² where at most 0.45 was allowed, and 73% of signs right where 80% were needed", "least_change_taken_as_resolved": "0.8 J/m²"}}, "failed": {"a work of adhesion's change between two substrates": "an error in a change of 0.68 J/m², against a bar of 0.45 and 0.60 for predicting no change"}}, "known_limit": "The work to part is the strained film's, while the metal's surface energy is the unstrained one. The contact angle, the cap on the work of adhesion and any interface energy therefore mix the two, and may be biased where the strain changes the film's area by over 5%, as it does in this cell. The size of that bias wasn't calculated.", "work_of_adhesion_J_per_m2": 1.78, "work_to_part_J_per_m2": 1.78, "work_to_part_before_sides_relax_J_per_m2": 2.8, "work_to_part_by_PET_MAD_J_per_m2": 1.19, "contact_angle_degrees": 123, "metal_surface_energy_J_per_m2": 3.91, "ceramic_surface_energy_mean_of_both_faces_J_per_m2": 1.91, "first_layer_above_highest_ceramic_atom_angstrom": 1.43, "first_layer_to_nearest_ceramic_atom": {"W–O": {"least_angstrom": 1.99, "mean_angstrom": 2.66}, "W–Hf": {"least_angstrom": 2.72, "mean_angstrom": 3.25}}, "in_the_top_angstrom_of_a_cell_of_the_bare_face": "4 O and 2 Hf", "area_angstrom2": 114.2, "film_principal_strains": [0.0639, 0.0126], "angle_as_laid_between_film_shortest_in_plane_bond_and_face_shortest_repeat_degrees": 53.4, "k_mesh": [3, 2, 1], "electron_barrier_with_HSE06_edges_eV": 2.21, "ceramic_HSE06_gap_on_its_mesh_eV": 6.14, "barrier_range_over_the_middle_atoms_eV": 0.58, "barrier_definition": "The bulk's HSE06 conduction edge, lined up on the electrostatic potential at the slab's middle atoms, less the slab's r²SCAN+rVV10 Fermi level. The range is the span of those atoms' line-ups. That span is between single sites of a thin, relaxed slab, and isn't the mean's error. In 173 test designs the innermost atoms alone moved the mean by at most about 0.25 eV.", "bulk_HSE06_and_r2SCAN_edges_seconds_on_16_CPUs": 103, "crystals": ["HfO₂ is indexed in Pca21, with a = 5.230 Å, b = 5.018 Å, c = 5.045 Å, as DFT relaxed it. It started from the Materials Project's entry mp-685097, which PET-MAD relaxed first."], "structure_relaxed_by_PET_MAD": {"cell_angstrom": [[0.0, -10.09, 0.0], [11.317, -5.045, 0.0], [0.0, 0.0, 28.307]], "elements": ["O", "O", "Hf", "Hf", "Hf", "Hf", "O", "O", "O", "O", "O", "O", "O", "O", "O", "O", "O", "O", "Hf", "Hf", "Hf", "Hf", "O", "O", "O", "O", "Hf", "Hf", "Hf", "Hf", "O", "O", "O", "O", "O", "O", "O", "O", "O", "O", "O", "O", "Hf", "Hf", "Hf", "Hf", "O", "O", "O", "O", "Hf", "Hf", "Hf", "Hf", "O", "O", "O", "O", "O", "O", "O", "O", "O", "O", "O", "O", "Hf", "Hf", "Hf", "Hf", "O", "O", "O", "O", "Hf", "Hf", "Hf", "Hf", "O", "O", "O", "O", "O", "O", "O", "O", "O", "O", "O", "O", "Hf", "Hf", "Hf", "Hf", "O", "O", "W", "W", "W", "W", "W", "W", "W", "W", "W", "W", "W", "W", "W", "W", "W", "W", "W", "W", "W", "W", "W", "W", "W", "W", "W", "W", "W", "W", "W", "W", "W", "W", "W", "W", "W", "W", "W", "W", "W", "W", "W", "W", "W", "W", "W", "W", "W", "W", "W", "W", "W", "W", "W", "W", "W", "W", "W", "W", "W", "W"], "positions_angstrom": [[10.199, -9.206, 5.508], [10.199, -14.25, 5.508], [0.212, -8.022, 6.302], [0.212, -2.978, 6.302], [5.941, -9.956, 6.146], [5.941, -4.911, 6.146], [4.4, -8.933, 5.5], [4.4, -3.888, 5.5], [7.528, -8.741, 6.277], [7.528, -3.696, 6.277], [7.642, -6.174, 6.505], [7.642, -11.219, 6.505], [1.828, -9.152, 6.467], [1.828, -4.107, 6.467], [1.839, -6.641, 6.583], [1.839, -1.596, 6.583], [5.186, -6.652, 6.861], [5.186, -11.697, 6.861], [3.476, -7.803, 6.874], [3.476, -2.758, 6.874], [9.126, -9.978, 7.008], [9.126, -4.933, 7.008], [10.366, -6.66, 7.223], [10.366, -11.705, 7.223], [5.681, -9.193, 7.959], [5.681, -4.148, 7.959], [7.016, -7.485, 7.928], [7.016, -12.53, 7.928], [1.586, -10.247, 8.193], [1.586, -5.202, 8.193], [11.048, -9.111, 8.012], [11.048, -14.156, 8.012], [3.173, -8.876, 8.583], [3.173, -3.831, 8.583], [3.252, -6.34, 8.79], [3.252, -11.385, 8.79], [8.513, -8.822, 8.686], [8.513, -13.867, 8.686], [8.553, -6.32, 8.994], [8.553, -11.365, 8.994], [0.805, -6.847, 9.258], [0.805, -1.802, 9.258], [10.24, -7.563, 9.221], [10.24, -12.608, 9.221], [4.739, -10.086, 9.523], [4.739, -5.041, 9.523], [5.848, -6.874, 9.529], [5.848, -11.919, 9.529], [1.322, -9.349, 10.226], [1.371, -4.354, 10.249], [2.483, -7.622, 10.285], [2.472, -2.564, 10.3], [8.394, -10.066, 10.542], [8.339, -4.993, 10.56], [6.479, -9.354, 10.531], [6.474, -4.278, 10.517], [10.032, -8.827, 10.83], [10.005, -13.875, 10.819], [10.034, -6.307, 11.114], [10.124, -11.344, 11.081], [4.025, -8.841, 11.043], [4.014, -3.815, 11.075], [4.262, -6.311, 11.419], [4.021, -11.365, 11.239], [7.509, -6.587, 11.934], [7.635, -11.675, 11.784], [5.811, -7.684, 11.519], [5.74, -2.555, 11.516], [0.275, -10.102, 11.795], [0.346, -5.07, 11.866], [1.707, -6.73, 11.949], [1.402, -1.758, 11.861], [8.26, -9.233, 12.566], [8.305, -4.2, 12.62], [9.457, -7.558, 12.674], [9.428, -12.536, 12.694], [3.894, -10.15, 12.909], [3.925, -5.045, 12.982], [2.027, -9.33, 12.825], [2.092, -4.207, 12.978], [5.531, -8.938, 13.176], [5.607, -3.992, 13.097], [5.285, -6.331, 14.019], [5.491, -11.506, 13.227], [10.942, -8.793, 13.217], [10.923, -13.838, 13.203], [10.861, -6.306, 13.733], [11.034, -11.366, 13.523], [2.44, -6.315, 14.868], [2.97, -1.456, 14.125], [1.221, -7.696, 13.749], [1.217, -2.528, 13.813], [7.042, -10.367, 13.668], [7.098, -5.31, 13.78], [8.425, -7.024, 14.419], [8.443, -11.825, 14.386], [14.468, -23.091, 16.235], [12.107, -21.371, 16.317], [9.941, -19.72, 16.339], [7.631, -18.022, 16.164], [5.395, -16.394, 16.118], [14.427, -19.843, 16.241], [12.186, -18.123, 16.517], [9.908, -16.399, 15.968], [7.625, -14.657, 16.431], [5.358, -13.091, 16.253], [14.406, -16.402, 16.105], [12.17, -14.646, 16.305], [9.906, -23.086, 16.269], [7.641, -21.468, 16.295], [5.373, -19.688, 16.278], [14.427, -24.788, 18.398], [12.171, -23.113, 18.381], [9.882, -21.429, 18.398], [7.621, -19.741, 18.402], [5.376, -18.081, 18.374], [14.446, -21.425, 18.389], [12.173, -19.795, 18.466], [9.86, -18.048, 18.353], [7.629, -16.42, 18.377], [5.345, -14.671, 18.38], [14.439, -18.04, 18.416], [12.151, -16.324, 18.409], [9.898, -14.703, 18.351], [7.619, -12.983, 18.438], [5.344, -11.328, 18.361], [14.418, -23.105, 20.572], [12.155, -21.423, 20.572], [9.891, -19.741, 20.572], [7.628, -18.06, 20.572], [5.364, -16.378, 20.572], [14.418, -19.741, 20.572], [12.155, -18.06, 20.572], [9.891, -16.378, 20.572], [7.628, -14.696, 20.572], [5.364, -13.015, 20.572], [14.418, -16.378, 20.572], [12.155, -14.696, 20.572], [9.891, -23.105, 20.572], [7.628, -21.423, 20.572], [5.364, -19.741, 20.572], [14.418, -24.786, 22.807], [12.155, -23.105, 22.807], [9.891, -21.423, 22.807], [7.628, -19.742, 22.807], [5.364, -18.06, 22.807], [14.418, -21.423, 22.807], [12.155, -19.742, 22.807], [9.891, -18.06, 22.807], [7.628, -16.378, 22.807], [5.364, -14.697, 22.807], [14.418, -18.06, 22.807], [12.155, -16.378, 22.807], [9.891, -14.697, 22.807], [7.628, -13.015, 22.807], [5.364, -11.333, 22.807]]}, "structure_relaxed_by_DFT": {"cell_angstrom": [[0.0, -10.09, 0.0], [11.317, -5.045, 0.0], [0.0, 0.0, 28.307]], "elements": ["O", "O", "Hf", "Hf", "Hf", "Hf", "O", "O", "O", "O", "O", "O", "O", "O", "O", "O", "O", "O", "Hf", "Hf", "Hf", "Hf", "O", "O", "O", "O", "Hf", "Hf", "Hf", "Hf", "O", "O", "O", "O", "O", "O", "O", "O", "O", "O", "O", "O", "Hf", "Hf", "Hf", "Hf", "O", "O", "O", "O", "Hf", "Hf", "Hf", "Hf", "O", "O", "O", "O", "O", "O", "O", "O", "O", "O", "O", "O", "Hf", "Hf", "Hf", "Hf", "O", "O", "O", "O", "Hf", "Hf", "Hf", "Hf", "O", "O", "O", "O", "O", "O", "O", "O", "O", "O", "O", "O", "Hf", "Hf", "Hf", "Hf", "O", "O", "W", "W", "W", "W", "W", "W", "W", "W", "W", "W", "W", "W", "W", "W", "W", "W", "W", "W", "W", "W", "W", "W", "W", "W", "W", "W", "W", "W", "W", "W", "W", "W", "W", "W", "W", "W", "W", "W", "W", "W", "W", "W", "W", "W", "W", "W", "W", "W", "W", "W", "W", "W", "W", "W", "W", "W", "W", "W", "W", "W"], "positions_angstrom": [[10.199, -9.206, 5.508], [10.199, -14.25, 5.508], [0.212, -8.022, 6.302], [0.212, -2.978, 6.302], [5.941, -9.956, 6.146], [5.941, -4.911, 6.146], [4.4, -8.933, 5.5], [4.4, -3.888, 5.5], [7.528, -8.741, 6.277], [7.528, -3.696, 6.277], [7.642, -6.174, 6.505], [7.642, -11.219, 6.505], [1.828, -9.152, 6.467], [1.828, -4.107, 6.467], [1.839, -6.641, 6.583], [1.839, -1.596, 6.583], [5.186, -6.652, 6.861], [5.186, -11.697, 6.861], [3.476, -7.803, 6.874], [3.476, -2.758, 6.874], [9.126, -9.978, 7.008], [9.126, -4.933, 7.008], [10.366, -6.66, 7.223], [10.366, -11.705, 7.223], [5.681, -9.193, 7.959], [5.681, -4.148, 7.959], [7.016, -7.485, 7.928], [7.016, -12.53, 7.928], [1.586, -10.247, 8.193], [1.586, -5.202, 8.193], [11.048, -9.111, 8.012], [11.048, -14.156, 8.012], [3.173, -8.876, 8.583], [3.173, -3.831, 8.583], [3.252, -6.34, 8.79], [3.252, -11.385, 8.79], [8.513, -8.822, 8.686], [8.513, -13.867, 8.686], [8.553, -6.32, 8.994], [8.553, -11.365, 8.994], [0.805, -6.847, 9.258], [0.805, -1.802, 9.258], [10.24, -7.563, 9.221], [10.24, -12.608, 9.221], [4.739, -10.086, 9.523], [4.739, -5.041, 9.523], [5.848, -6.874, 9.529], [5.848, -11.919, 9.529], [1.338, -9.363, 10.21], [1.368, -4.363, 10.223], [2.492, -7.627, 10.292], [2.483, -2.572, 10.301], [8.385, -10.058, 10.547], [8.345, -4.999, 10.567], [6.472, -9.344, 10.534], [6.478, -4.288, 10.49], [10.031, -8.836, 10.801], [10.026, -13.89, 10.79], [10.057, -6.317, 11.077], [10.126, -11.346, 11.06], [4.031, -8.837, 11.038], [4.017, -3.808, 11.05], [4.242, -6.308, 11.408], [4.036, -11.36, 11.224], [7.532, -6.608, 11.884], [7.631, -11.683, 11.761], [5.789, -7.667, 11.571], [5.735, -2.571, 11.514], [0.284, -10.121, 11.799], [0.367, -5.095, 11.86], [1.685, -6.767, 11.93], [1.442, -1.757, 11.837], [8.265, -9.239, 12.546], [8.311, -4.197, 12.57], [9.474, -7.568, 12.648], [9.435, -12.54, 12.671], [3.884, -10.187, 12.91], [3.947, -5.07, 13.038], [2.036, -9.337, 12.813], [2.102, -4.234, 12.921], [5.541, -8.996, 13.173], [5.627, -4.024, 13.047], [5.366, -6.404, 13.892], [5.486, -11.554, 13.225], [10.939, -8.81, 13.169], [10.912, -13.851, 13.176], [10.898, -6.307, 13.641], [11.031, -11.373, 13.512], [2.434, -6.297, 14.768], [2.964, -1.477, 14.096], [1.206, -7.722, 13.748], [1.222, -2.576, 13.783], [7.046, -10.404, 13.625], [7.139, -5.318, 13.76], [8.459, -7.004, 14.372], [8.445, -11.84, 14.329], [14.497, -23.058, 16.185], [12.114, -21.334, 16.233], [9.943, -19.725, 16.275], [7.643, -17.997, 16.135], [5.39, -16.415, 16.058], [14.458, -19.829, 16.183], [12.157, -18.076, 16.449], [9.905, -16.366, 15.927], [7.646, -14.622, 16.364], [5.35, -13.136, 16.148], [14.373, -16.441, 16.074], [12.136, -14.681, 16.259], [9.905, -23.088, 16.203], [7.664, -21.477, 16.256], [5.385, -19.616, 16.208], [14.436, -24.777, 18.311], [12.169, -23.093, 18.297], [9.891, -21.416, 18.324], [7.62, -19.724, 18.331], [5.378, -18.055, 18.31], [14.444, -21.417, 18.312], [12.178, -19.79, 18.383], [9.855, -18.041, 18.301], [7.639, -16.399, 18.292], [5.351, -14.673, 18.303], [14.451, -18.04, 18.339], [12.143, -16.318, 18.336], [9.901, -14.687, 18.316], [7.628, -12.967, 18.369], [5.347, -11.325, 18.268], [14.421, -23.094, 20.494], [12.158, -21.412, 20.494], [9.894, -19.73, 20.494], [7.631, -18.049, 20.494], [5.368, -16.367, 20.494], [14.421, -19.73, 20.494], [12.158, -18.049, 20.494], [9.894, -16.367, 20.494], [7.631, -14.686, 20.494], [5.368, -13.004, 20.494], [14.421, -16.367, 20.494], [12.158, -14.686, 20.494], [9.894, -23.094, 20.494], [7.631, -21.412, 20.494], [5.368, -19.73, 20.494], [14.421, -24.775, 22.729], [12.158, -23.094, 22.729], [9.894, -21.412, 22.729], [7.631, -19.731, 22.729], [5.368, -18.049, 22.729], [14.421, -21.412, 22.729], [12.158, -19.731, 22.729], [9.894, -18.049, 22.729], [7.631, -16.367, 22.729], [5.368, -14.686, 22.729], [14.421, -18.049, 22.729], [12.158, -16.367, 22.729], [9.894, -14.686, 22.729], [7.631, -13.004, 22.729], [5.368, -11.322, 22.729]]}, "notes_on_the_results": {"warnings": ["The ceramic's highest atom, from which the height is taken, is one O that stands 0.48 Å higher than the top of the bare face. It needn't have risen alone."]}, "run_times": ["search of a film's placings with PET-MAD (156 atoms): 179 s on 16 vCPUs (AMD EPYC).", "r²SCAN+rVV10 relaxation of a slab, 5 runs (60 to 156 atoms): 46 to 918 s each on 16 vCPUs (AMD EPYC, Intel Xeon).", "r²SCAN+rVV10 levels of a slab (156 atoms): 153 s on 16 vCPUs (AMD EPYC)."]}